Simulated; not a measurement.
{"formula": "Ni3SnSe4", "space_group": "C2", "property": "magnetic moments under pressure", "method": {"name": "r²SCAN, from cells of slightly less and more volume with the shape and atoms relaxed, at 0 K", "program": "dft", "known_error": "In our tests of r²SCAN on three strongly magnetic metals, the net moment's fall with pressure was within 12% of the measured one in two of them, but three times too small in YFe₂, and in 29 crystals whose d ln m/d ln V was 1 or more, another meta-GGA found no magnetic order in half, and typically differed by a factor of two in the rest."}, "notes": ["The values leave out spin–orbit coupling.", "The remaining notes are on the crystal's structure and ground state.", "Without a U, r²SCAN can turn an insulating sulfide or selenide with moments into a metal, as r²SCAN did GaV₄S₈ in our tests, though most such metals had no gap in HSE06 either."], "caution": "Some of these results are doubtful; see the notes after them.", "structure": {"cell": {"a": 12.279, "b": 5.617, "c": 5.522, "beta": 116.38}, "sites": [["Ni", "2a", 0, 0, 0], ["Ni", "4c", 0.2395, 0.0082, 0.7415], ["Sn", "2b", 0, 0.4994, 0.5], ["Se", "4c", 0.1356, 0.7685, 0.9144], ["Se", "4c", 0.1369, 0.2365, 0.3507]], "relaxed_in": "r²SCAN", "starting_structure": "a calculated one from the Open Quantum Materials Database"}, "values": {"log_moment_slope_with_log_volume": null, "hydrostatic_bulk_modulus_GPa": 47.6}, "ground_state": {"method": "r²SCAN", "program": "dft", "energy_above_hull_meV_per_atom": 112, "magnetic_order": "antiferromagnetic"}, "notes_on_the_results": {"notes": ["With 2% less and more volume (steps of 0.02 in ln V), and the shape and atoms relaxed, in the same magnetic order, the pressure changes by +0.93 and −0.97 GPa, which is a bulk modulus of 47.6 GPa. Each 1% of volume changes a by 0.34%, b by 0.25% and c by 0.29%, and the angles too.", "The integral of the spin density's size, which is 0.38 μB per atom, changes by −17.40% when squeezed and by +9.31% when stretched. Those make no single slope, as where the spin state changes. The squeezed side alone gives a d ln m/d ln V of 8.70 and the stretched side 4.66, and neither counts as a result.", "Its elastic constants didn't settle whether the structure is mechanically stable, and these results are for it with its symmetry kept.", "The remaining notes are on the crystal's structure and ground state.", "The crystal's relaxation began in space group I-42m with 8 atoms in the primitive cell, and didn't keep that symmetry.", "DFT often gives a metal weak moments that the real one lacks, so this one's may not be real."]}, "run_times": {"this_property": ["r²SCAN relaxation in a fixed cell, 9 runs (16 atoms, 288 k-points, spin-polarised): from 2.0 min (4 steps) to 8.3 min (5 steps) on 16 vCPUs, summing to 45 min."]}}